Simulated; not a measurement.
{"formula": "La4Au2O9", "space_group": "Pbcn", "property": "Bader charges", "method": {"name": "r²SCAN, with Bader's analysis of the density", "program": "our DFT code", "known_error": "In our tests on over 100 crystals, our DFT code's and VASP's mean charges of an element differed by 0.01 e in the median, and by about 0.3 e at most, in perchlorates, where our DFT code's match a calculation with all the electrons."}, "notes": ["Sites are numbered by element in the order of the structure's list, and are given only where an element's atoms differ by 0.05 e or more.", "A Bader charge is not an oxidation state: in a salt it's usually smaller, and in an alloy it also counts how the atoms share the space.", "Our own script averages the atoms' charges, and gives any maximum of the density on a bond between two like atoms of a non-metal or metalloid to those atoms.", "The values leave out spin–orbit coupling.", "The remaining notes are on the crystal's structure and ground state.", "In our tests on compounds of Rh, Ir, Pd, Pt or Au with oxygen or a halogen, the gap in r²SCAN was typically 30 to 50% narrower than HSE06's, which may itself be too wide."], "structure": {"cell": {"a": 12.121, "b": 6.342, "c": 12.123}, "sites": [["La", "8d", 0.0111, 0.243, 0.089], ["La", "8d", 0.1598, 0.1989, 0.7641], ["Au", "8d", 0.229, 0.4217, 0.511], ["O", "4c", 0, 0.0228, 0.25], ["O", "8d", 0.0799, 0.391, 0.5859], ["O", "8d", 0.1181, 0.0554, 0.9475], ["O", "8d", 0.1643, 0.4436, 0.356], ["O", "8d", 0.1991, 0.1189, 0.1566]], "relaxed_in": "r²SCAN", "starting_structure": "a measured one from the Crystallography Open Database"}, "values": {"mean_charges_e": {"La": 2.17, "Au": 1.04, "O": -1.19}, "charges_of_unlike_sites_e": {"O1": -1.35, "O2": -1.18, "O3": -1.17, "O4": -1.2, "O5": -1.15}, "mean_basin_volumes_Å3": {"La": 18.7, "Au": 16.7, "O": 13.9}}, "ground_state": {"method": "r²SCAN", "program": "our DFT code", "energy_above_hull_meV_per_atom": 7, "magnetic_order": "none"}, "run_times": {"this_property": ["Our DFT code, r²SCAN single point with Bader charges (60 atoms, 54 k-points): 71 s on 16 vCPUs (AMD EPYC)."]}}